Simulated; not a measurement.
{"formula": "Cu2Ag3Au4", "space_group": "C2/m", "property": "orbital make-up of the electronic states", "method": {"name": "r²SCAN, with Löwdin's projections of the states", "program": "our DFT code", "known_error": "In our tests on 61 crystals, our DFT code and VASP agreed within 0.05 eV on a centre and 1 point on a share nine times in ten, but another choice of orbitals often changes a share by 10 to 60% of itself, and typically moves a centre by 0.1 eV, or by 0.3 for an early metal's d and 0.7 for a metal's p."}, "notes": ["Our DFT code projects the states on free atoms' orbitals, made orthogonal by Löwdin's method, and our own script averages over energy, so counts and shares are approximate.", "A shell's centre is the mean energy of the middle 80% of its filled states, over all its element's atoms, and its marks are the means around their 10% and 90% points. Its count includes its share of the bonds, so a formally empty shell has one too.", "Energies are from the Fermi level, and states are counted down to −12 eV. A shell may have gaps between its marks, so its centre is a mean and needn't be a level. Weight in a distant band can pull a mark far out, and the centre too.", "Densities of states are of both spins, and are converged to about 5%, except beside narrow peaks and in dips. Those at the Fermi level are averaged over about 0.1 eV, so beside a steep edge they take in its tail.", "These states are calculated without spin–orbit coupling, which would split Au 5d."], "caution": "Some of these results are doubtful; see the notes after them.", "values": {"filled_shells": {"Cu 3d": {"electrons_per_atom": 9.8, "centre_eV": -2.35, "lower_mark_eV": -4.0, "upper_mark_eV": -1.8}, "Ag 4d": {"electrons_per_atom": 9.9, "centre_eV": -4.78, "lower_mark_eV": -6.3, "upper_mark_eV": -2.9}, "Au 5d": {"electrons_per_atom": 9.8, "centre_eV": -4.52, "lower_mark_eV": -6.3, "upper_mark_eV": -2.5}}, "states_at_the_fermi_level_per_eV_per_atom": 0.26, "mean_states_per_eV_per_atom_in_ranges_from_the_fermi_level": {"−1.5 to 0 eV": 0.28, "−0.3 to 0 eV": 0.26, "0 to 0.3 eV": 0.27, "0 to 1.5 eV": 0.25}, "shares_at_the_fermi_level_percent": {"Au 5d": 12, "Cu 3d": 8, "Ag 4d": 6, "the rest": 74}, "states_at_the_fermi_level_per_eV_per_atom_of_its_element": {"Cu 3d": 0.097, "Ag 4d": 0.049, "Au 5d": 0.069}}, "structure": {"cell": {"a": 8.939, "b": 3.95, "c": 8.605, "beta": 106.46}, "sites": [["Cu", "4i", 0.3323, 0, 0.7791], ["Ag", "2a", 0, 0, 0], ["Ag", "4i", 0.3327, 0, 0.4449], ["Au", "4i", 0.0041, 0, 0.3269], ["Au", "4i", 0.3293, 0, 0.1131]], "relaxed_in": "r²SCAN", "starting_structure": "a calculated one from the Alexandria database"}, "ground_state": {"method": "r²SCAN", "program": "our DFT code", "energy_above_hull_meV_per_atom": 51, "magnetic_order": "none"}, "notes_on_the_results": {"notes": ["Within 1.5 eV of the Fermi level the density of states, per eV and atom and averaged over about 0.1 eV, is highest (0.35) at the lower end of that range. Within 1.5 eV of the Fermi level it is lowest (0.23) at +0.80 eV.", "The rest of the states lies in shells that aren't named, such as most elements' outer s, or in no orbital, as between the atoms. At the Fermi level it is so large that the named shells are a poor description. Most metals' empty p shells aren't projected on, so their neighbours' counts and shares take in part of that weight."]}, "run_times": {"this_property": ["Our DFT code, r²SCAN single point with density of states (9 atoms, 500 k-points, 2,592-point k-mesh for the density of states): 74 s on 16 vCPUs (Intel Xeon)."]}}